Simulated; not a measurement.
{"conductor": "Al3Sc (L12)", "space_group": "Pm-3m (221)", "shape": "a free-standing (110) film with both faces ending in Al", "atoms_in_the_bare_cut's_repeat": "Al32Sc10", "nominal_thickness_nm_at_r²SCAN's_lattice": 3.03, "series": ["The (110) films of Al3Sc (L12) with both faces ending in Al", "Conductors' bare films of about 3 nm in thickness"], "about": "The ballistic conductance counts the channels that are open along the current, with the atoms at rest. It's the most that this perfect periodic structure could pass, with ideal contacts, and isn't a resistivity: a real line conducts far less once it's longer than a mean free path, and roughness can scatter its surface's states most.", "method": "Plane-wave PAW DFT in VASP, in r²SCAN, PBEsol and RPBE, at 450 eV, with the datasets Al and Sc_sv, about 15 Å of vacuum and no dipole correction. The structure is r²SCAN's, and in PBEsol and RPBE it's scaled evenly to that method's own bulk volume, without being relaxed again. The self-consistent run, which gives the work function, has a Gaussian smearing of 0.06 eV, and k-points that span 60 Å or more. In its fixed potential we took the bands and their slopes at 88 k-points in r²SCAN. Our own script then continued each level linearly across its cell of that mesh, found the chemical potential at 300 K, and averaged the number of open channels over the electrons' energies. The bulk's values are calculated likewise, along the same direction. The nominal thickness is that of a layer that holds the conductor's atoms at the bulk's mean volume for an atom. The excess energy is at 0 K, over as much of the bulk crystal as its atoms make, with the rest as Al metal. That is a lower bound, as the conductor may form a richer compound before it can stand beside that element. 1 fΩ m² is 10⁻¹⁵ Ω m², and one quantum is 77.5 µS.", "structure_found_by": "It's a flat cut through the crystal. It keeps r²SCAN's bulk lattice along its plane, in the shortest repeat. PBEsol relaxed all its atoms, both as cut and from a shaken start with no symmetry. The shaken one ended no lower, to within 11 meV, so r²SCAN then relaxed the other. Longer repeats and other packings weren't searched, so it needn't be the lowest form, and a real film might reconstruct or break up. r²SCAN's relaxation has 0.1 eV of smearing, and k-points that span 40 Å or more. With those it also tried a start with parallel moments and one with mixed signs. No moment of 0.1 μB stayed that lowers the cell by 3 meV, so the final runs start with no spin.", "tests": "Our sums gave free electrons' exact conductance within 1% in one, two and three dimensions, but they can miscount at a node or a small gap, usually upwards, unless the mesh there is very fine. Several metals' bulk conductances are within about 1% of those that a second code, our DFT code, gave by another method, and CoSi's and CuAl2's within 3%. A finer mesh moved most tested bulks' by at most about 1%. In seven films, of Cu, Ru, Mo, NiAl, MoP, CoSi and NbAs, a cutoff of 600 eV, 5 Å more vacuum, denser k-points or a finer mesh for the bands moved r²SCAN's conductance by at most 1.1%, its excess energy by 0.4% and its work function by 0.03 eV (0.7%). ", "lab_check": "The conductance hasn't been checked against measurements. The work functions missed our check, on 24 clean faces of ten elements, in films of 1.5 nm or more, against Derry, Kern and Worth's recommended values (as arXiv:1902.07811 quotes them). On average r²SCAN's were 0.28 eV (5.9%) off, PBEsol's 0.20 eV (4.2%) and RPBE's 0.41 eV (8.7%), mostly too low, where our mark was 5%. Their changes between faces were 38 to 43% off, against a mark of 35%, though about 89% had the right sign.", "results": {"r²SCAN": {"ballistic_conductance_along": {"[001]": {"in_quanta_of_2e2_over_h_per_nm_of_width": 19.9, "per_area_of_the_cross_section_per_fOhm_m2": 0.509, "the_bulk's_per_fOhm_m2": 0.581, "over_the_bulk's": 0.876, "quanta_with_the_chemical_potential_shifted_by_eV": {"-0.2": 21.4, "-0.1": 21.7, "+0.1": 18.1, "+0.2": 17.6}, "conductivity_over_the_bulk's_if_all_states_had_one_lifetime": 0.662}, "[1-10]": {"in_quanta_of_2e2_over_h_per_nm_of_width": 17.9, "per_area_of_the_cross_section_per_fOhm_m2": 0.457, "the_bulk's_per_fOhm_m2": 0.571, "over_the_bulk's": 0.799, "quanta_with_the_chemical_potential_shifted_by_eV": {"-0.2": 17.2, "-0.1": 17.9, "+0.1": 17.7, "+0.2": 15.7}, "conductivity_over_the_bulk's_if_all_states_had_one_lifetime": 0.587}}, "density_of_states_at_the_chemical_potential_per_eV_and_atom_of_the_conductor": 0.35, "the_bulk's_density_of_states": 0.291, "work_function_eV": 4.08, "excess_energy_eV_per_atom": 0.095, "excess_energy_per_nominal_surface_J_m2": 1.36}, "PBEsol": {"lengths_scaled_by": 0.9967, "ballistic_conductance_along": {"[001]": {"in_quanta_of_2e2_over_h_per_nm_of_width": 20.0, "per_area_of_the_cross_section_per_fOhm_m2": 0.513, "the_bulk's_per_fOhm_m2": 0.584, "over_the_bulk's": 0.877, "quanta_with_the_chemical_potential_shifted_by_eV": {"-0.2": 21.7, "-0.1": 21.7, "+0.1": 18.4, "+0.2": 18.4}, "conductivity_over_the_bulk's_if_all_states_had_one_lifetime": 0.664}, "[1-10]": {"in_quanta_of_2e2_over_h_per_nm_of_width": 18.3, "per_area_of_the_cross_section_per_fOhm_m2": 0.47, "the_bulk's_per_fOhm_m2": 0.576, "over_the_bulk's": 0.815, "quanta_with_the_chemical_potential_shifted_by_eV": {"-0.2": 17.5, "-0.1": 18.3, "+0.1": 17.7, "+0.2": 16.1}, "conductivity_over_the_bulk's_if_all_states_had_one_lifetime": 0.579}}, "density_of_states_at_the_chemical_potential_per_eV_and_atom_of_the_conductor": 0.392, "the_bulk's_density_of_states": 0.31, "work_function_eV": 4.08, "excess_energy_eV_per_atom": 0.099, "excess_energy_per_nominal_surface_J_m2": 1.42}, "RPBE": {"lengths_scaled_by": 1.0122, "ballistic_conductance_along": {"[001]": {"in_quanta_of_2e2_over_h_per_nm_of_width": 20.2, "per_area_of_the_cross_section_per_fOhm_m2": 0.511, "the_bulk's_per_fOhm_m2": 0.574, "over_the_bulk's": 0.89, "quanta_with_the_chemical_potential_shifted_by_eV": {"-0.2": 20.9, "-0.1": 21.8, "+0.1": 18.1, "+0.2": 18.0}, "conductivity_over_the_bulk's_if_all_states_had_one_lifetime": 0.656}, "[1-10]": {"in_quanta_of_2e2_over_h_per_nm_of_width": 17.9, "per_area_of_the_cross_section_per_fOhm_m2": 0.451, "the_bulk's_per_fOhm_m2": 0.562, "over_the_bulk's": 0.804, "quanta_with_the_chemical_potential_shifted_by_eV": {"-0.2": 16.8, "-0.1": 17.7, "+0.1": 17.9, "+0.2": 16.1}, "conductivity_over_the_bulk's_if_all_states_had_one_lifetime": 0.575}}, "density_of_states_at_the_chemical_potential_per_eV_and_atom_of_the_conductor": 0.405, "the_bulk's_density_of_states": 0.328, "work_function_eV": 3.97, "excess_energy_eV_per_atom": 0.082, "excess_energy_per_nominal_surface_J_m2": 1.14}}, "agreement_on_the_conductance_per_area": {"[001]": {"range_across_methods_as_percent_of_their_mean": 1, "it_is": "below the bulk's in every method"}, "[1-10]": {"range_across_methods_as_percent_of_their_mean": 4, "it_is": "below the bulk's in every method"}}, "inside_the_film": {"about": "In r²SCAN. The shares of the conductance along [001] weigh each state by its projections on the atoms' spheres, which favour d orbitals.", "layers": 21, "spacings_of_the_top_layers_in_the_bulk_and_here_A": [[1.445, 1.288], [1.445, 1.516], [1.445, 1.453]], "percent_of_the_conductance_by_layer_from_the_top": [["Al2", 3.4], ["AlSc", 9.2], ["Al2", 2.0], ["AlSc", 7.7], ["Al2", 2.1], ["AlSc", 7.3], ["Al2", 1.9], ["AlSc", 6.7], ["Al2", 1.8], ["AlSc", 6.9], ["Al2", 1.9], ["AlSc", 6.9], ["Al2", 1.8], ["AlSc", 6.7], ["Al2", 1.9], ["AlSc", 7.3], ["Al2", 2.1], ["AlSc", 7.7], ["Al2", 2.0], ["AlSc", 9.2], ["Al2", 3.4]], "surface_states": {"about": "States with over three quarters of their weight within 5 Å of the outermost atoms. We haven't tested which of them are topological.", "percent_of_the_conductance": 11, "percent_of_the_atoms_that_lie_there": 38}}, "structure_in_r²SCAN": {"repeat_A": [[4.0866, 0.0, 0.0], [0.0, 5.7793, 0.0]], "currents'_directions": {"[001]": [1.0, 0.0, 0.0], "[1-10]": [0.0, 1.0, 0.0]}, "atoms_A": [["Al", 2.043, 1.389, 7.584], ["Al", 2.043, -1.389, 7.584], ["Al", 4.087, 0.0, 8.751], ["Sc", 4.087, 2.89, 8.992], ["Al", 2.043, -1.427, 10.387], ["Al", 2.043, 1.427, 10.387], ["Al", 4.087, 2.89, 11.834], ["Sc", 4.087, 0.0, 11.848], ["Al", 2.043, 1.439, 13.297], ["Al", 2.043, -1.439, 13.297], ["Al", 4.087, 0.0, 14.741], ["Sc", 4.087, 2.89, 14.728], ["Al", 2.043, -1.44, 16.177], ["Al", 2.043, 1.44, 16.177], ["Al", 4.087, 2.89, 17.618], ["Sc", 4.087, 0.0, 17.629], ["Al", 2.043, 1.443, 19.068], ["Al", 2.043, -1.443, 19.068], ["Al", 4.087, 0.0, 20.511], ["Sc", 4.087, 2.89, 20.504], ["Al", 2.043, -1.445, 21.95], ["Al", 2.043, 1.445, 21.95], ["Al", 4.087, 2.89, 23.389], ["Sc", 4.087, 0.0, 23.396], ["Al", 2.043, 1.446, 24.832], ["Al", 2.043, -1.446, 24.832], ["Al", 4.087, 0.0, 26.282], ["Sc", 4.087, 2.89, 26.271], ["Al", 2.043, -1.45, 27.723], ["Al", 2.043, 1.45, 27.723], ["Al", 4.087, 2.89, 29.159], ["Sc", 4.087, 0.0, 29.172], ["Al", 2.043, 1.451, 30.603], ["Al", 2.043, -1.451, 30.603], ["Al", 4.087, 0.0, 32.066], ["Sc", 4.087, 2.89, 32.052], ["Al", 2.043, -1.463, 33.513], ["Al", 2.043, 1.463, 33.513], ["Al", 4.087, 2.89, 35.149], ["Sc", 4.087, 0.0, 34.908], ["Al", 2.043, 1.5, 36.316], ["Al", 2.043, -1.5, 36.316]]}, "run_times": ["r²SCAN relaxation of a bulk crystal, in VASP, 3 runs (1 to 4 atoms): 12 to 28 s each on 16 vCPUs (AMD EPYC).", "r²SCAN bands of a bulk crystal, in VASP (4 atoms): 249 s on 32 vCPUs (Intel Xeon).", "PBEsol relaxation of a bulk crystal, in VASP, 4 runs (1 to 4 atoms): 6 to 19 s each on 16 vCPUs (AMD EPYC).", "PBEsol bands of a bulk crystal, in VASP (4 atoms): 132 s on 32 vCPUs (AMD EPYC).", "RPBE relaxation of a bulk crystal, in VASP, 4 runs (1 to 4 atoms): 6 to 17 s each on 16 vCPUs (AMD EPYC).", "RPBE bands of a bulk crystal, in VASP (4 atoms): 50 s on 32 vCPUs (AMD EPYC).", "PBEsol relaxation of a film, in VASP, 2 runs (42 atoms): 576 to 2,510 s each on 32 vCPUs (AMD EPYC, Intel Xeon).", "r²SCAN relaxation of a film, in VASP (42 atoms): 1,586 s on 32 vCPUs (Intel Xeon).", "r²SCAN single point of a film, in VASP, 2 runs (42 atoms): 2,549 to 3,154 s each on 32 vCPUs (AMD EPYC, Intel Xeon).", "r²SCAN bands of a film, in VASP (42 atoms): 5,700 s on 32 vCPUs (AMD EPYC).", "r²SCAN single point of a bulk crystal, in VASP, 2 runs (1 to 4 atoms): 20 to 176 s each on 16 vCPUs (AMD EPYC, Intel Xeon).", "PBEsol bands of a film, in VASP (42 atoms): 2,409 s on 32 vCPUs (AMD EPYC).", "PBEsol single point of a bulk crystal, in VASP, 2 runs (1 to 4 atoms): 5 to 38 s each on 16 vCPUs (AMD EPYC, Intel Xeon).", "RPBE bands of a film, in VASP (42 atoms): 2,451 s on 32 vCPUs (AMD EPYC).", "RPBE single point of a bulk crystal, in VASP, 2 runs (1 to 4 atoms): 37 to 131 s each on 16 vCPUs (AMD EPYC)."]}